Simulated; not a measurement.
{"formula": "ScHf2P2", "space_group": "P4/mbm", "property": "orbital make-up of the electronic states", "method": {"name": "r²SCAN, with Löwdin's projections of the states", "program": "our DFT code", "known_error": "In our tests on 61 crystals, our DFT code and VASP agreed within 0.05 eV on a centre and 1 point on a share nine times in ten, but another choice of orbitals often changes a share by 10 to 60% of itself, and typically moves a centre by 0.1 eV, or by 0.3 for an early metal's d and 0.7 for a metal's p."}, "notes": ["Our DFT code projects the states on free atoms' orbitals, made orthogonal by Löwdin's method, and our own script averages over energy, so counts and shares are approximate.", "A shell's centre is the mean energy of the middle 80% of its filled states, over all its element's atoms, and its marks are the means around their 10% and 90% points. Its count includes its share of the bonds, so a formally empty shell has one too.", "Energies are from the Fermi level, and states are counted down to −17 eV. A shell may have gaps between its marks, so its centre is a mean and needn't be a level. Weight in a distant band can pull a mark far out, and the centre too.", "Densities of states are of both spins, and are converged to about 5%, except beside narrow peaks and in dips. Those at the Fermi level are averaged over about 0.1 eV, so beside a steep edge they take in its tail.", "The rest of the states lies in shells that aren't named, such as most elements' outer s, or in no orbital, as between the atoms. Most metals' empty p shells aren't projected on, so their neighbours' counts and shares take in part of that weight.", "The d shell of Sc is wide enough to take in part of the neighbours' states, so its weight in the filled states and at the Fermi level can be too high.", "These states are calculated without spin–orbit coupling, which would split Hf 5d."], "values": {"filled_shells": {"Sc 3d": {"electrons_per_atom": 2.0, "centre_eV": -1.79, "lower_mark_eV": -6.4, "upper_mark_eV": -0.2}, "Hf 5d": {"electrons_per_atom": 3.2, "centre_eV": -2.72, "lower_mark_eV": null, "upper_mark_eV": -0.3}, "P 3p": {"electrons_per_atom": 3.7, "centre_eV": -4.22, "lower_mark_eV": -6.2, "upper_mark_eV": -2.1}}, "states_at_the_fermi_level_per_eV_per_atom": 0.39, "mean_states_per_eV_per_atom_in_ranges_from_the_fermi_level": {"−1.5 to 0 eV": 0.58, "−0.3 to 0 eV": 0.79, "0 to 0.3 eV": 0.24, "0 to 1.5 eV": 0.48}, "shares_at_the_fermi_level_percent": {"Hf 5d": 57, "Sc 3d": 29, "P 3p": 6, "the rest": 9}, "states_at_the_fermi_level_per_eV_per_atom_of_its_element": {"Sc 3d": 0.56, "Hf 5d": 0.56, "P 3p": 0.056}}, "structure": {"cell": {"a": 7.029, "c": 3.51}, "sites": [["Sc", "2a", 0, 0, 0], ["Hf", "4h", 0.1558, 0.6558, 0.5], ["P", "4g", 0.3579, 0.8579, 0]], "relaxed_in": "r²SCAN", "starting_structure": "a calculated one from the Alexandria database"}, "ground_state": {"method": "r²SCAN", "program": "our DFT code", "energy_above_hull_meV_per_atom": 107, "magnetic_order": "none"}, "notes_on_the_results": {"notes": ["Part of Hf 5d lies far down, among the s bands, which pull its lower mark down to −8.3 eV, so that isn't given as a value.", "Within 1.5 eV of the Fermi level the density of states, per eV and atom and averaged over about 0.1 eV, is highest (1.01) at −0.45 eV. It stays above half of that from −0.62 to −0.03 eV. Within 1.5 eV of the Fermi level it is lowest (0.15) at −0.90 eV."]}, "run_times": {"this_property": ["Our DFT code, r²SCAN single point with density of states (10 atoms, 250 k-points, 1,900-point k-mesh for the density of states): 29 s on 16 vCPUs (Intel Xeon)."]}}